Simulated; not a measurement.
{"formula": "K2Mg(CO3)2", "space_group": "R-3m", "property": "the elastic constants, and the bulk, shear and Young's moduli", "method": {"name": "small strains, starting from the crystal as relaxed in PBE+D3", "program": "our DFT code", "run_in": "PBE+D3", "as_run": ["Our DFT code strained the relaxed crystal, in PBE+D3."], "by_quantity": ["bulk modulus: PBE+D3, Hill's mean"], "in_general": "The cell is strained slightly along each independent direction, its atoms are relaxed, and the elastic constants are read from the stresses, in the ground state's own method and magnetic order. The moduli are Hill's means for a dense polycrystal at 0 K. They say how a perfect crystal gives at first, and nothing of when it yields or breaks. Our DFT code, VASP or ABINIT gives the forces and stresses, and our own scripts fit the constants to them. Outside our DFT code they also relax the atoms, and they correct VASP's stress for its cutoff."}, "notes": ["Our DFT code strained the relaxed crystal, in PBE+D3."], "caution": "Some of these results are doubtful; see the notes after them.", "structure": {"cell": {"a": 5.176, "c": 17.307}, "sites": [["K", "6c", 0, 0, 0.2107], ["Mg", "3a", 0, 0, 0], ["C", "6c", 0, 0, 0.4039], ["O", "18h", 0.1445, 0.8555, 0.5947]], "relaxed_in": "PBE+D3", "starting_structure": "a calculated one from the Materials Project"}, "values": {"bulk_modulus_in_GPa": 59, "shear_modulus_in_GPa": 27, "Young's_modulus_in_GPa": 70}, "notes_on_the_results": {"notes": ["Elastic constants in GPa (atoms relaxed under strains of about 1%, x along a and y in the plane of a and b): C₁₁ = 166, C₁₂ = 53.2, C₁₃ = 27.7, C₃₃ = 59.9, C₄₄ = 10.7, C₁₄ = −0.3.", "A polycrystal, by Hill's mean: bulk modulus 59.3 GPa, shear modulus 26.9 GPa, Young's modulus 70.2 GPa, Poisson's ratio 0.30. The crystal is so anisotropic that the mean is only a rough guide, since Reuss's and Voigt's bounds put the shear modulus between 19.4 and 34.5 GPa."]}, "run_times": {"this_calculation": ["Our DFT code, PBE+D3 relaxation in a fixed cell for the elastic constants, 4 runs (11 atoms, 196 k-points, 6 steps): 8 to 14 s each on 16 vCPUs, summing to 39 s.", "Our DFT code, PBE+D3 relaxation in a fixed cell for the elastic constants (11 atoms, 196 k-points, 4 steps): 20 s on 4 vCPUs (AMD EPYC).", "Together these used 12 vCPU-minutes."]}}